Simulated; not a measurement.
{"property": "binding energies and charge levels of a defect pair", "host": "monoclinic ZrO₂", "formula": "ZrO2", "space_group": "P2_1/c", "defect": "Ti on a site of Zr next to an interstitial F", "symbol": "Ti_Zr–F_i", "method": "The defects' values and the gaps are calculated by DFT, and not measured. The main ones are the hybrid HSE06's, with PBE0's and r²SCAN's beside them where those were obtained. The program is the DFT code, a plane-wave PAW code, at 420 eV, with one mean-value k-point in each supercell. In every functional the cell is held at r²SCAN's lattice, and the host's sites and the distances between them are r²SCAN's. At each charge r²SCAN relaxed many starts in the small cell (sites, bonds made or broken, spins and random moves), and the best of those in the main cell. HSE06 then relaxed the best few at the charges that might be stable, with further starts where a carrier might settle on one atom. PBE0, whose gap is wider, relaxed HSE06's lowest states again. Charged cells have Kumagai and Oba's correction (Phys. Rev. B 89, 195205), by our own code, with the static permittivity. Band edges are the perfect crystal's in the same functional, a hybrid's from a coarse mesh plus r²SCAN's change to a fine one, and they aren't shifted to the measured gap. As a check of the size, r²SCAN's lowest structures were relaxed again in the large cell. There is no spin–orbit coupling, dispersion term or vibrational energy. Each run's spin is collinear and fixed. Open shells with no net spin were tried only on dangling bonds in a covalent crystal, or where some moments had turned over by themselves. Holes on separate anions were mostly tried only with parallel spins, so their net spin is undecided.", "known_error": "Against 60 measured levels of pairs, most of them in Si and none a deep one in an oxide, this method's HSE06 missed by 0.09 eV on average and by at most 0.42, so close levels or spins may be in the wrong order, and 14 of the 60 came out metastable or at or beyond a band's edge. Against 18 measured binding energies HSE06 missed by 0.21 eV on average and by at most 0.74, nearly always binding too strongly. Other functionals' values weren't checked against measurements. Levels in wide-gap oxides and nitrides are probably less sure, since they move with the share of exact exchange. The large cell moved about 95% of r²SCAN's levels and bindings by 0.09 eV or less, though it tends to move a layered host's further. Searching 61 defects again, with three times the random moves, found a lower state in HSE06 for 5 of them, by 0.2 to 0.5 eV, and at 7 of 183 stable charges.", "definitions": "The two parts are nearest neighbours of their kinds of site, and an interstitial lies beside its partner or on an atom beside it. A binding energy is the separate parts' energy less the pair's, so it's positive where they attract. At a fixed charge the parts share it in the cheapest way that their counted states allow, which may leave a hole (h⁺) or an electron (e⁻) to the crystal. At a given Fermi level each has its own stable charge, and electrons come and go at that level. A neutral defect is the lowest of its neutral state and its charged ones with their carriers given to the crystal, at the band's edge or self-trapped. Each charge has the lowest sites, shape and spin that were found for it, so a level may join states on unlike sites. Levels are thermodynamic. Stable charges, structures and unlabelled values are HSE06's. A level at or just beyond an edge is of a localised state, and may lie inside the real gap, above all where HSE06's is too narrow. Another functional's values are for the same charges, from its own valence band, and may lie outside its own gap. They're left out where no such state was obtained in it, or its lowest isn't counted. A state isn't counted if a carrier has over 30% of its weight spread on the far half of the atoms, so shallow, hydrogen-like levels are missing, and such a donor or acceptor shows as charged across the gap. Nor is one in which the host breaks down at an extreme charge, by joining its anions with more holes than the parts bring or by further atoms leaving their sites, though most that have a milder charge's shape do count, as do most pairs with v_O at +2. Such states weren't searched in full. A state's energy is its cell's less the perfect cell's, with its electrons exchanged at the valence band's top and no reservoir for its atoms. Its nearest atoms are in Å from its middle. An atom's moment is the spin in its share of the cell, which can be a neighbour's dangling bond's. A small v is a vacancy.", "notes_with_values_in_HSE06_unless_they_name_another_method": ["Some of these results are doubtful; see the notes after them."], "band_gap_eV": {"HSE06": 5.21, "PBE0": 5.97, "r2SCAN": 4.16}, "binding_energies": {"at_fixed_charge": [{"reaction": "Ti_Zr(0) + F_i(+1) → Ti_Zr–F_i(+1)", "doubt": "Undecided, since in HSE06 it would move by -0.4 eV with the rearranged states that aren't counted.", "binding_eV": {"HSE06": 0.17}}, {"reaction": "Ti_Zr(0) + F_i(0) → Ti_Zr–F_i(0)", "binding_eV": {"HSE06": 0.22, "PBE0": 0.22, "r2SCAN": 0.22, "r2SCAN_in_the_large_cell": 0.23}}, {"reaction": "Ti_Zr(0) + F_i(-1) → Ti_Zr–F_i(-1)", "binding_eV": {"HSE06": 0.19, "PBE0": 0.19, "r2SCAN": 0.18, "r2SCAN_in_the_large_cell": 0.18}}, {"reaction": "Ti_Zr(-1) + F_i(-1) → Ti_Zr–F_i(-2)", "binding_eV": {"HSE06": 0.02, "PBE0": 0.02, "r2SCAN": 0.05, "r2SCAN_in_the_large_cell": 0.04}}], "by_fermi_level_in_HSE06": [{"fermi_level": "the host's own trapped hole's", "reaction": "Ti_Zr(+2) + F_i(+1) + 2 e⁻ → Ti_Zr–F_i(+1)", "doubt": "Undecided, since in HSE06 it would move by -0.6 eV with the rearranged states that aren't counted.", "binding_eV": {"HSE06": -0.1}}, {"fermi_level": "mid-gap", "reaction": "Ti_Zr(0) + F_i(-1) → Ti_Zr–F_i(-1)", "binding_eV": {"HSE06": 0.19}}, {"fermi_level": "the conduction band's bottom", "reaction": "Ti_Zr(-2) + F_i(-1) → Ti_Zr–F_i(-2) + e⁻", "binding_eV": {"HSE06": -0.08}}], "between_neutral_defects_in_HSE06": {"binding_eV": {"HSE06": 0.22}, "with_their_carriers_in_the_crystal": []}}, "stable_charges_in_HSE06": [1, 0, -1, -2], "charge_transition_levels": [{"transition": "(+1/0)", "above_valence_band_eV": {"HSE06": 0.46}, "below_conduction_band_in_HSE06_eV": 4.74}, {"transition": "(0/-1)", "above_valence_band_eV": {"HSE06": 1.33, "PBE0": 1.72, "r2SCAN": 0.69, "r2SCAN_in_the_large_cell": 0.71}, "below_conduction_band_in_HSE06_eV": 3.88}, {"transition": "(-1/-2)", "above_valence_band_eV": {"HSE06": 3.88, "PBE0": 4.25, "r2SCAN": 3.48, "r2SCAN_in_the_large_cell": 3.49}, "below_conduction_band_in_HSE06_eV": 1.33}], "parts_alone": {"Ti_Zr": {"stable_charges_in_HSE06": [2, 1, 0, -1, -2], "charge_transition_levels": [{"transition": "(+2/+1)", "above_valence_band_eV": {"HSE06": 0.23, "PBE0": 0.61}, "below_conduction_band_in_HSE06_eV": 4.98}, {"transition": "(+1/0)", "above_valence_band_eV": {"HSE06": 0.39, "PBE0": 0.78, "r2SCAN": -0.24}, "below_conduction_band_in_HSE06_eV": 4.82}, {"transition": "(0/-1)", "above_valence_band_eV": {"HSE06": 3.71, "PBE0": 4.09, "r2SCAN": 3.35, "r2SCAN_in_the_large_cell": 3.35}, "below_conduction_band_in_HSE06_eV": 1.5}, {"transition": "(-1/-2)", "above_valence_band_eV": {"HSE06": 5.11, "PBE0": 5.51, "r2SCAN": 4.25, "r2SCAN_in_the_large_cell": 4.25}, "below_conduction_band_in_HSE06_eV": 0.1}]}, "F_i": {"stable_charges_in_HSE06": [1, 0, -1], "charge_transition_levels": [{"transition": "(+1/0)", "above_valence_band_eV": {"HSE06": 0.52, "PBE0": 0.9, "r2SCAN": -0.06, "r2SCAN_in_the_large_cell": -0.05}, "below_conduction_band_in_HSE06_eV": 4.69}, {"transition": "(0/-1)", "above_valence_band_eV": {"HSE06": 1.3, "PBE0": 1.68, "r2SCAN": 0.65, "r2SCAN_in_the_large_cell": 0.66}, "below_conduction_band_in_HSE06_eV": 3.91}]}}, "states": [{"method": "HSE06", "charge": 1, "stable_for_fermi_levels_eV": [0.0, 0.46], "net_spin_μB": 2, "structure": "One O lies between the sites, with 5 O at 2.13 to 2.73 Å, 3 Zr at 2.33 to 2.46 Å and 1 F at 2.40 Å. One F lies between the sites, with 3 Zr at 2.14 to 2.77 Å, 6 O at 2.40 to 2.68 Å and 1 Ti at 2.60 Å. One Ti lies on a 7-fold site of Zr, with 6 O at 1.86 to 2.56 Å and 1 F at 2.60 Å. A 3-fold site of O is empty, 1.48 Å from the O, 1.03 Å from the F and 2.35 Å from the Ti. Its largest moments, in μB, are 1.05 on O, 0.61 on O and 0.28 on O.", "energy_eV": {"HSE06": 883.0}, "of_which_Kumagai_Oba_correction_eV": 0.069, "nearest_atoms": ["O 0.25 0.60 -1.54", "F -0.68 -0.94 0.04", "Ti 0.58 0.47 1.82", "O -0.58 -0.83 2.47", "O -0.91 1.47 1.22", "O 1.26 1.88 2.95", "O 1.83 -0.50 0.68", "Zr -1.86 0.83 -0.59", "Zr 0.99 -1.69 -1.06", "O -0.70 2.49 -1.30", "O 1.74 -0.57 3.30", "O 0.23 -1.04 -2.97", "Zr 1.42 0.57 -3.60", "O -3.06 -0.59 0.65", "O -0.63 -2.93 -1.47", "O 1.77 2.17 0.32", "O 2.22 2.07 -2.30", "O 2.59 -0.56 -1.96", "O -0.25 1.69 -4.00", "Zr -2.27 -2.08 2.01", "O -2.55 -0.59 -1.99", "O -1.08 -3.55 1.26"], "next_state_found": {"method": "HSE06", "higher_by_eV": {"HSE06": 0.28}, "net_spin_μB": 2, "structure": "One F lies between the sites, with 6 O at 2.09 to 2.62 Å and 2 Zr at 2.17 to 2.24 Å. One Ti lies on a 7-fold site of Zr, with 7 O at 1.85 to 2.37 Å. Those two atoms are 2.77 Å apart. Its largest moments, in μB, are 0.83 on O, 0.78 on O and 0.21 on F."}}, {"method": "HSE06", "charge": 0, "stable_for_fermi_levels_eV": [0.46, 1.33], "net_spin_μB": 1, "structure": "One O lies between the sites, with 4 O at 2.07 to 2.68 Å, 3 Zr at 2.21 to 2.29 Å and 1 F at 2.36 Å. One F lies between the sites, with 3 Zr at 2.16 to 2.76 Å, 6 O at 2.36 to 2.63 Å and 1 Ti at 2.51 Å. One Ti lies on a 7-fold site of Zr, with 6 O at 1.86 to 2.52 Å and 1 F at 2.51 Å. A 3-fold site of O is empty, 1.52 Å from the O, 1.01 Å from the F and 2.34 Å from the Ti. Its largest moments, in μB, are 0.63 on O and 0.35 on O.", "energy_eV": {"HSE06": 883.465}, "of_which_Kumagai_Oba_correction_eV": 0, "nearest_atoms": ["O 0.21 0.37 -1.70", "F -0.64 -0.84 0.14", "Ti 0.58 0.53 1.85", "O -0.58 -0.75 2.53", "O -0.90 1.54 1.24", "Zr -1.74 0.96 -0.64", "O 1.25 1.95 2.99", "O 1.87 -0.42 0.72", "Zr 0.98 -1.60 -1.06", "O 0.36 -1.16 -3.08", "O 1.75 -0.50 3.33", "Zr 1.39 0.61 -3.55", "O -3.05 -0.54 0.67", "O -0.74 2.64 -1.25", "O 1.75 2.21 0.37", "O -0.66 -2.82 -1.42", "O 2.65 -0.52 -1.93", "O 2.19 2.10 -2.24", "O -0.26 1.76 -3.98", "Zr -2.27 -2.00 2.04", "O -2.54 -0.52 -1.97", "O -1.08 -3.49 1.30"], "next_state_found": {"method": "HSE06", "higher_by_eV": {"HSE06": 0.23}, "net_spin_μB": 1, "structure": "One F lies between the sites, with 5 O at 2.12 to 2.59 Å and 3 Zr at 2.26 to 2.39 Å. One Ti lies on a 7-fold site of Zr, with 7 O at 1.89 to 2.40 Å. Those two atoms are 3.22 Å apart. Its largest moments, in μB, are 0.72 on O and 0.21 on O."}}, {"method": "HSE06", "charge": -1, "stable_for_fermi_levels_eV": [1.33, 3.88], "net_spin_μB": 0, "structure": "One F lies between the sites, with 3 Zr at 2.20 to 2.36 Å and 6 O at 2.29 to 2.64 Å. One Ti lies on a 7-fold site of Zr, with 7 O at 1.83 to 2.64 Å. Those two atoms are 3.35 Å apart.", "energy_eV": {"HSE06": 884.797}, "of_which_Kumagai_Oba_correction_eV": 0.078, "nearest_atoms": ["F -0.05 0.12 -1.67", "Ti 0.05 -0.12 1.67", "O -1.07 -1.27 2.55", "O -1.36 1.14 1.29", "O -0.81 -1.01 0.17", "O 1.63 -0.93 0.67", "O 1.28 -1.00 3.25", "Zr 0.99 0.08 -3.61", "O 0.86 1.50 2.96", "Zr 0.56 -2.02 -1.05", "O -0.01 -1.69 -3.15", "Zr -2.11 0.48 -0.59", "O -1.21 2.21 -1.25", "O 1.81 1.62 -2.31", "O 2.23 -1.00 -1.98", "O -0.69 1.22 -3.98", "O 1.35 1.72 0.30"], "next_state_found": {"method": "HSE06", "higher_by_eV": {"HSE06": 0.05}, "net_spin_μB": 0, "structure": "One Ti lies on a 7-fold site of Zr, with 7 O at 1.84 to 2.50 Å. One F lies between the sites, with 3 Zr at 2.15 to 2.49 Å and 6 O at 2.28 to 2.61 Å. Those two atoms are 3.62 Å apart."}}, {"method": "HSE06", "charge": -2, "stable_for_fermi_levels_eV": [3.88, 5.21], "net_spin_μB": 1, "structure": "One F lies between the sites, with 3 Zr at 2.21 to 2.38 Å and 7 O at 2.30 to 2.84 Å. One Ti lies on a 7-fold site of Zr, with 7 O at 1.97 to 2.44 Å. Those two atoms are 3.26 Å apart. Its largest moments, in μB, are 0.90 on Ti.", "energy_eV": {"HSE06": 888.672}, "of_which_Kumagai_Oba_correction_eV": 0.3, "nearest_atoms": ["F -0.06 0.06 -1.63", "Ti 0.06 -0.06 1.63", "O -1.47 1.12 1.26", "O -1.11 -1.40 2.53", "O 1.63 -1.06 0.61", "O -0.96 -1.15 0.11", "Zr 0.94 0.00 -3.60", "O 0.81 1.49 3.02", "Zr 0.46 -2.08 -1.03", "O 1.31 -1.08 3.27", "O -0.10 -1.74 -3.13", "Zr -2.17 0.38 -0.58", "O -1.28 2.13 -1.27", "O 1.75 1.55 -2.30", "O 1.26 1.62 0.34", "O 2.17 -1.07 -2.01", "O -0.75 1.14 -3.97"], "next_state_found": {"method": "HSE06", "higher_by_eV": {"HSE06": 0.12}, "net_spin_μB": 1, "structure": "One Ti lies on a 7-fold site of Zr, with 7 O at 2.03 to 2.38 Å. One F lies between the sites, with 3 Zr at 2.15 to 2.43 Å and 6 O at 2.27 to 2.62 Å. Those two atoms are 3.46 Å apart. Its largest moments, in μB, are 0.89 on Ti."}}, {"method": "HSE06", "charge": -3, "stable_for_fermi_levels_eV": null, "net_spin_μB": 2, "structure": "One F lies between the sites, with 3 Zr at 2.24 to 2.37 Å and 7 O at 2.32 to 2.81 Å. One Ti lies on a 7-fold site of Zr, with 7 O at 2.09 to 2.41 Å. Those two atoms are 3.25 Å apart. Of the host's other atoms, these have drawn together: Zr–O from 3.75 to 2.88 Å. Its largest moments, in μB, are 1.57 on Ti.", "energy_eV": {"HSE06": 893.881}, "of_which_Kumagai_Oba_correction_eV": 0.671}], "search": {"charges_tried": [-5, -4, -3, -2, -1, 0, 1, 2], "r2SCAN_relaxations_in_the_small_cell": 570, "r2SCAN_relaxations_in_the_main_cell": 70, "HSE06_relaxations": 46}, "host_crystal": {"lattice": "relaxed in r²SCAN", "primitive_cell_Å": ["5.1540 0.0000 -0.0098", "0.0000 5.2256 0.0000", "-0.8618 0.0000 5.2606"], "atoms_Å": ["Zr 0.9036 0.2201 1.5249", "Zr 3.3885 5.0055 3.7259", "Zr 3.8195 2.8328 1.0956", "Zr 0.4727 2.3927 4.1552", "O -0.1904 3.8812 2.7459", "O 4.4826 1.3444 2.5049", "O 4.0516 1.2684 5.1352", "O 0.2405 3.9572 0.1156", "O 1.6574 0.8734 3.4432", "O 2.6348 4.3522 1.8076", "O 2.2039 3.4861 4.4379", "O 2.0883 1.7394 0.8129"], "static_permittivity_in_r2SCAN_xx_yy_zz": [22.5, 21.0, 16.8], "supercells": {"small": {"atoms": 72, "nearest_image_Å": 9.6}, "main": {"atoms": 144, "nearest_image_Å": 12.5, "matrix": [[-1, -2, -1], [1, -2, 1], [-2, 1, 1]], "k_point": [0.23, -0.23, 0.208]}, "large": {"atoms": 288, "nearest_image_Å": 16}}}, "notes_on_the_results": {"notes_with_values_in_HSE06_unless_they_name_another_method": ["Ti_Zr–F_i(+1) is metastable: in r²SCAN the same atoms are 2.07 eV lower as another defect, which isn't counted and wasn't itself searched. There: One F lies on a 3-fold site of O, with 1 Ti at 2.15 Å, 2 Zr at 2.25 to 2.26 Å and 8 O at 2.44 to 2.90 Å. One Ti lies on a 7-fold site of Zr, with 6 O at 1.87 to 2.33 Å and 1 F at 2.15 Å. One O lies 0.80 Å from a 3-fold site of O, with 1 O at 1.47 Å and 3 Zr at 2.20 to 2.41 Å.", "Ti_Zr–F_i(+1) was, in r²SCAN, 1.93 eV lower with its parts further apart, which isn't counted.", "Ti_Zr–F_i(+1) has more of the host's atoms off their sites than at -1, so its further carriers may be held by the rearranged host as much as by the defect.", "Ti_Zr–F_i(+1) wasn't searched in full, and its shape wasn't carried to further charges.", "Ti_Zr–F_i(0) has more of the host's atoms off their sites than at -1, so its further carriers may be held by the rearranged host as much as by the defect.", "In r²SCAN, at some Fermi levels, the atoms of Ti_Zr–F_i are lower as another defect of charge +2, which isn't counted. There: One O lies between the sites, with 1 O at 1.31 Å, 1 Ti at 2.06 Å and 2 Zr at 2.73 to 2.84 Å. One Ti lies 0.38 Å from a 7-fold site of Zr, with 7 O at 1.86 to 2.55 Å and 1 F at 2.59 Å. One F lies 0.57 Å from a 3-fold site of O, with 2 Zr at 2.13 to 2.15 Å, 5 O at 2.35 to 2.65 Å and 1 Ti at 2.59 Å. Its largest moments, in μB, are 0.52 on O and 0.36 on O.", "Ti_Zr–F_i(+2) has a state in which atoms of the host have joined or left their sites to take the further holes, which isn't counted. It would lie under the less positive charges for a Fermi level below 0.76 eV.", "Ti_Zr(+2) has a state in which atoms of the host have joined or left their sites to take the further holes, which isn't counted. It would lie under the less positive charges for a Fermi level below 0.83 eV. The state that is given lies 1.04 eV above it.", "Ti_Zr(+3) has a state in which atoms of the host have joined or left their sites to take the further holes, which isn't counted. It would lie under the less positive charges for a Fermi level below 0.62 eV.", "F_i(+1) is metastable: in r²SCAN the same atoms are 1.61 eV lower as another defect, which isn't counted and wasn't itself searched. There: One F lies on a 3-fold site of O, with 3 Zr at 2.17 to 2.27 Å and 5 O at 2.39 to 2.73 Å. One O lies 0.77 Å from a 3-fold site of O, with 1 O at 1.47 Å and 3 Zr at 2.17 to 2.36 Å. Those two atoms are 2.39 Å apart.", "F_i(+1) is metastable: in HSE06 the same atoms are 0.39 eV lower as another defect, which isn't counted and wasn't itself searched. There: One O lies between the sites, with 3 O at 2.06 to 2.31 Å, 3 Zr at 2.28 to 2.73 Å and 1 F at 2.39 Å. One F lies on a 3-fold site of O, with 3 Zr at 2.18 to 2.28 Å and 5 O at 2.39 to 2.70 Å. Those two atoms are 2.39 Å apart. Its largest moments, in μB, are 1.18 on O, 0.43 on O, 0.29 on O and 0.10 on O.", "F_i(0) has more of the host's atoms off their sites than at -1, so its further carriers may be held by the rearranged host as much as by the defect.", "In r²SCAN, at some Fermi levels, the atoms of F_i are lower as another defect of charge +1, which isn't counted. There: One F lies on a 3-fold site of O, with 3 Zr at 2.17 to 2.27 Å and 5 O at 2.39 to 2.73 Å. One O lies 0.77 Å from a 3-fold site of O, with 1 O at 1.47 Å and 3 Zr at 2.17 to 2.36 Å. Those two atoms are 2.39 Å apart.", "In HSE06 the host traps a hole by itself, 0.17 eV from the band's edge, so a further one that a defect holds no more than 0.05 eV deeper isn't counted."]}, "run_times": ["search of many r²SCAN relaxations, four at a time, in the small cell, 11 runs (72 to 73 atoms): 1,095 to 3,277 s each on 16 vCPUs (AMD EPYC, Intel Xeon).", "r²SCAN relaxation, in the main cell, 71 runs: 38 to 399 s each on 8 vCPUs (AMD EPYC, Intel Xeon).", "HSE06 band edges, in the primitive cell (12 atoms): 15 s on 32 vCPUs (AMD EPYC).", "r²SCAN band edges, in the primitive cell, 2 runs (12 atoms): 4 to 33 s each on 32 vCPUs (AMD EPYC).", "HSE06 relaxation, in the main cell, 47 runs: 6 to 24 s each on one H100.", "r²SCAN relaxation, in the large cell, 6 runs: 4 to 11 s each on one H100.", "PBE0 relaxation, in the main cell, 6 runs: 5 to 13 s each on one H100.", "PBE0 band edges, in the primitive cell (12 atoms): 13 s on 32 vCPUs (AMD EPYC)."]}